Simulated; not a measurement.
{"material": "Ti2Zn", "space_group": "I4/mmm (139)", "method": "Plane-wave PAW DFT in our DFT code, on a perfect, fully ordered crystal, which may really be disordered, or stable only at another pressure or temperature. The main method, r²SCAN, relaxed it at 0 K within its space group, and searched its primitive cell for a lower electronic or magnetic state. Its Fermi surface is in r²SCAN, PBEsol, LAK (the meta-GGA of Lebeda, Aschebrock and Kümmel) and HSE06, all from that structure and any moments, with no further search. Spin–orbit coupling is left out unless it's named. The interpolated bands were cut into sheets at a row of energies, for a thermal mean at 295 K, and Chambers's formula was summed over the electrons' semiclassical orbits on them, without magnetic breakdown. Except in any section on phonons, the scattering isn't calculated. Every state is assumed to have either the same mean free path λ or the same relaxation time, whose size then cancels from the weak-field Hall coefficient.", "definitions": "The Hall tensor R is that of E = (R B) × J, and is negative for electrons. Its mean is a third of its trace. The Hall density is 1/|eR|, from that mean, and counts the carriers only for a single round pocket. ρλ is the resistivity times an equal path, and its mean is that of the mean conductivity. The Hall mobility is the size of the mean R over the mean resistivity, so in an anisotropic metal it mixes directions. It's left out where the anisotropy is extreme, or puts it above the mobility for every choice of axes. The ballistic conductance is per area of the named plane. x lies along a, y in the plane of a and b, and z at right angles to both.", "tests": "Our tests, as shares of a Hall tensor's largest component (or of 0.5e-10 m³/C, if that is more), for assumed scattering: in the main method, finer meshes and sheets moved about 4,000 metals' tensors at 0 K by a median 0.3%, about one in 100 by over 10%, and the worst by 56%. Our own sum over the triangles stands in for the orbits where the usual sheets failed, where ρλ differs over tenfold between directions, or where the tensors at 0 and 295 K lie very far apart. In PBEsol, VASP with BoltzTraP2 repeated 131 cells of up to 8 atoms within a median 2.5% for equal paths and 5% for equal times, though a tenth were over about 20% off, and the worst 73%. The finer settings moved the mean transverse magnetoresistance at 100 T nm by a median 0.3% of itself and up to 20%, where it's over 0.001%. HSE06's k-mesh is twice as coarse as the others', and neither it nor the phonons' meshes were tested.", "lab_check": "Our Hall coefficients missed their lab check, which was fixed beforehand for equal paths. In 15 nonmagnetic compounds at room temperature, two of them silicides and none an aluminide, the main method's differed from the measured ones by a median 59%, with one sign wrong, and 5 of 14 elements' signs were wrong too. For equal times the compounds' differed by 57%, with no sign wrong. With the phonons' own scattering they differed by 39%, with no sign wrong, in the 14 that gave a value. Most of the measurements are of films or were read off figures, and three doubtful ones were left out. Other studies of three of our worst misses, which we looked for only afterwards, differ from those used by up to tenfold and lie nearer to ours, so these figures may overstate our errors up to twofold.", "series": ["Crystals in I4/mmm with 1 Zn and 2 X in the primitive cell: Hall coefficients", "Crystals in I4/mmm with 2 Ti and 1 X in the primitive cell: Hall coefficients"], "doubts": ["Some of these results are doubtful; see the notes after them."], "with_the_phonons'_scattering": {"method": "The linearised Boltzmann equation was solved at 295 K, at each functional's own 0 K lattice and without spin–orbit coupling, with harmonic phonons and their couplings from density-functional perturbation theory. It leaves out thermal expansion, anharmonicity, defects and all other scattering. The mean free path is ρλ over the resistivity, averaged over three axes.", "by_method": {"r²SCAN": {"Hall_coefficient_1e-10_m3_C": {"field along a": -1.47, "field along c": -0.502, "mean": -1.15}, "resistivity_uohm_cm": {"along a": 44.6, "along c": 61.4, "mean": 49.1}, "mean_free_path_nm": 2.25, "Hall_mobility_cm2_V_s": 2.3, "cell_lengths_A": [3.022, 3.022, 10.562]}, "PBEsol": {"Hall_coefficient_1e-10_m3_C": {"field along a": -1.27, "field along c": -0.529, "mean": -1.02}, "resistivity_uohm_cm": {"along a": 46.9, "along c": 49.6, "mean": 47.8}, "mean_free_path_nm": 2.05, "Hall_mobility_cm2_V_s": 2.1, "cell_lengths_A": [2.961, 2.961, 10.737]}, "RPBE": {"Hall_coefficient_1e-10_m3_C": {"field along a": -1.11, "field along c": -0.394, "mean": -0.87}, "resistivity_uohm_cm": {"along a": 51.1, "along c": 58.7, "mean": 53.4}, "mean_free_path_nm": 1.99, "Hall_mobility_cm2_V_s": 1.6, "cell_lengths_A": [3.041, 3.041, 10.927]}}, "the_resistivity's_lab_check": "This method missed its lab check. At room temperature the main method differed from the measured phonon-limited resistivities of 10 compounds by a factor of 1.6 on average (7 too low). Studies of one compound can differ by 70%. It differed from 16 less certain values, most of which include defects' resistance, by a factor of 1.9 on average (15 too low)."}, "Hall_coefficient_at_295_K_for_assumed_scattering_1e-10_m3_C": {"r²SCAN": {"equal_mean_free_paths": {"field along a": -0.813, "field along c": -1.01, "mean": -0.879}, "equal_relaxation_times": {"field along a": -0.915, "field along c": -0.875, "mean": -0.902}}, "PBEsol": {"equal_mean_free_paths": {"field along a": -0.793, "field along c": -1.32, "mean": -0.97}, "equal_relaxation_times": {"field along a": -0.772, "field along c": -1.15, "mean": -0.896}}, "LAK": {"equal_mean_free_paths": {"field along a": -0.649, "field along c": -0.726, "mean": -0.675}, "equal_relaxation_times": {"field along a": -1.03, "field along c": -0.56, "mean": -0.873}}, "HSE06": {"equal_mean_free_paths": {"field along a": -0.646, "field along c": -0.483, "mean": -0.591}, "equal_relaxation_times": {"field along a": -1.3, "field along c": -0.309, "mean": -0.968}}}, "its_mean_for_equal_paths": {"sign": "All 4 methods with a value have it negative, though they share that assumption.", "range_across_methods_1e-10_m3_C": 0.379, "as_percent_of_their_mean_size": 49.0}, "from_that_mean": {"r²SCAN": {"sign": "as of electrons", "Hall_density_1e22_per_cm3": 7.1, "Hall_density_per_atom": 1.14, "Hall_mobility_for_each_nm_of_path_cm2_V_s": 0.797}, "PBEsol": {"sign": "as of electrons", "Hall_density_1e22_per_cm3": 6.43, "Hall_density_per_atom": 1.03, "Hall_mobility_for_each_nm_of_path_cm2_V_s": 0.927}, "LAK": {"sign": "as of electrons", "Hall_density_1e22_per_cm3": 9.25, "Hall_density_per_atom": 1.49, "Hall_mobility_for_each_nm_of_path_cm2_V_s": 0.585}, "HSE06": {"sign": "as of electrons", "Hall_density_1e22_per_cm3": 10.6, "Hall_density_per_atom": 1.7, "Hall_mobility_for_each_nm_of_path_cm2_V_s": 0.493}}, "by_band_in_r²SCAN_for_equal_paths": {"about": "The bands near the Fermi level, upwards in energy, but for those with next to no part. Two that a screw axis sticks together on a face of the zone count as one.", "bands": [{"percent_of_the_conductivity": 31.2, "part_of_the_mean_Hall_coefficient_1e-10_m3_C": 0.439}, {"percent_of_the_conductivity": 68.8, "part_of_the_mean_Hall_coefficient_1e-10_m3_C": -1.32}]}, "magnetoresistance": {"about": "The rise of the resistivity in a field, in % and to no finer than 0.001, for equal paths. It depends only on the field times the path. A mean is over fields and currents along x, y and z. These values have no lab check.", "transverse_mean": {"r²SCAN": {"100 T nm": 0.49, "1000 T nm": 23.0}, "PBEsol": {"100 T nm": 0.47, "1000 T nm": 22.0}, "LAK": {"100 T nm": 0.54, "1000 T nm": 24.0}, "HSE06": {"100 T nm": 0.56, "1000 T nm": 24.0}}, "longitudinal_mean": {"r²SCAN": {"100 T nm": 0.2, "1000 T nm": 9.1}, "PBEsol": {"100 T nm": 0.22, "1000 T nm": 10.0}, "LAK": {"100 T nm": 0.19, "1000 T nm": 8.6}, "HSE06": {"100 T nm": 0.18, "1000 T nm": 8.1}}, "in_r²SCAN_at_100_T_nm": {"field along x": {"current along x": 0.17, "current along y": 0.26, "current along z": 0.93}, "field along y": {"current along x": 0.26, "current along y": 0.17, "current along z": 0.93}, "field along z": {"current along x": 0.28, "current along y": 0.28, "current along z": 0.27}}}, "Fermi_surface": {"r²SCAN": {"rho_lambda_1e-16_ohm_m2": {"along a": 9.99, "along c": 13.9, "mean": 11.0}, "mean_speed_1e5_m_s": 3.37, "ballistic_conductance_1e15_S_m2": {"(001)": 0.581, "(100)": 0.725, "(110)": 0.717, "(101)": 0.716, "(111)": 0.716}}, "PBEsol": {"rho_lambda_1e-16_ohm_m2": {"along a": 9.59, "along c": 12.8, "mean": 10.5}, "mean_speed_1e5_m_s": 3.11, "ballistic_conductance_1e15_S_m2": {"(001)": 0.628, "(100)": 0.766, "(110)": 0.741, "(101)": 0.759, "(111)": 0.74}}, "LAK": {"rho_lambda_1e-16_ohm_m2": {"along a": 10.2, "along c": 15.8, "mean": 11.5}, "mean_speed_1e5_m_s": 3.57, "ballistic_conductance_1e15_S_m2": {"(001)": 0.525, "(100)": 0.696, "(110)": 0.704, "(101)": 0.685, "(111)": 0.701}}, "HSE06": {"rho_lambda_1e-16_ohm_m2": {"along a": 10.5, "along c": 16.7, "mean": 12.0}, "mean_speed_1e5_m_s": 4.35, "ballistic_conductance_1e15_S_m2": {"(001)": 0.497, "(100)": 0.67, "(110)": 0.683, "(101)": 0.659, "(111)": 0.679}}}, "at_0_K": {"Hall_coefficient_1e-10_m3_C": {"r²SCAN": {"equal_mean_free_paths": {"field along a": -0.762, "field along c": -1.12, "mean": -0.88}, "equal_relaxation_times": {"field along a": -0.837, "field along c": -0.92, "mean": -0.865}}}, "largest_change_of_a_component_with_finer_meshes_and_sheets_in_r²SCAN": {"equal_mean_free_paths": {"1e-10_m3_C": 0.003, "percent_of_the_largest_component": 0.3}, "equal_relaxation_times": {"1e-10_m3_C": 0.002, "percent_of_the_largest_component": 0.2}}}, "copper_calculated_likewise": {"Hall_coefficient_at_295_K_1e-10_m3_C": {"with_the_phonons'_scattering": {"r²SCAN": -0.399, "PBEsol": -0.389, "RPBE": -0.477}, "equal_mean_free_paths": {"r²SCAN": -0.357, "PBEsol": -0.358, "LAK": -0.35, "HSE06": -0.375}, "equal_relaxation_times": {"r²SCAN": -0.452, "PBEsol": -0.453, "LAK": -0.444, "HSE06": -0.472}}, "transverse_magnetoresistance_at_100_T_nm_percent": {"r²SCAN": 0.027, "PBEsol": 0.027, "LAK": 0.027, "HSE06": 0.028}}, "structure_in_r²SCAN": {"conventional_cell": {"lengths_A": [3.0221, 3.0221, 10.5619], "angles_deg": [90.0, 90.0, 90.0]}, "primitive_vectors_A": [[-1.5111, 1.5111, 5.281], [1.5111, -1.5111, 5.281], [1.5111, 1.5111, -5.281]], "fractional_sites": [["Ti", 0.3364, 0.3364, 0.0], ["Ti", 0.6636, 0.6636, 0.0], ["Zn", 0.0, 0.0, 0.0]]}, "notes_on_the_results": {"doubts": ["In HSE06 the program warned of a possible lower state, with a gap or unpaired spins, though true metals can get that warning too. None was searched for."]}, "run_times": ["r²SCAN relaxation of the crystal, with a search for lower electronic states, in our DFT code (3 atoms): 455 s on 32 vCPUs (Intel Xeon).", "r²SCAN Fermi sheets at 295 K, with their orbits in a magnetic field, in our DFT code (3 atoms): 65 s on 16 vCPUs (Intel Xeon).", "r²SCAN Fermi sheets at 0 K, with their orbits in a magnetic field, in our DFT code, 2 runs (3 atoms): 17 to 74 s each on 16 vCPUs (AMD EPYC, Intel Xeon).", "PBEsol Fermi sheets at 295 K, with their orbits in a magnetic field, in our DFT code (3 atoms): 47 s on 16 vCPUs (AMD EPYC).", "LAK Fermi sheets at 295 K, with their orbits in a magnetic field, in our DFT code (3 atoms): 175 s on 16 vCPUs (Intel Xeon).", "HSE06 Fermi sheets at 295 K, with their orbits in a magnetic field, in our DFT code (3 atoms): 59 s on 16 vCPUs (AMD EPYC).", "r²SCAN phonons and their Hall coefficient, in our DFT code (3 atoms): 863 s on 32 vCPUs (AMD EPYC).", "PBEsol relaxation of the crystal, with a search for lower electronic states, in our DFT code (3 atoms): 193 s on 32 vCPUs (AMD EPYC 9755).", "PBEsol phonons and their Hall coefficient, in our DFT code (3 atoms): 1,827 s on 32 vCPUs (Intel Xeon).", "RPBE relaxation of the crystal, with a search for lower electronic states, in our DFT code (3 atoms): 135 s on 32 vCPUs (AMD EPYC).", "RPBE phonons and their Hall coefficient, in our DFT code (3 atoms): 2,225 s on 32 vCPUs (AMD EPYC 9755)."]}